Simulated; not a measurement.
{"formula": "Co2Sn", "space_group": "Pnma", "property": "magnetic ground state among collinear orders", "method": {"name": "r²SCAN", "program": "dft", "known_error": "On metals of V to Ni other than oxides and halides in our tests, it told rightly whether a magnet has a net moment or is an antiferromagnet in 82 of 96, made strong magnets' net moments 14% too large on average, and gave moments to 13 of 22 that have no magnetic order. Its competing phases and elements may have used any of our builds. Put on one zero, their energies agreed within 0.13 meV per atom in nine of ten, but about one magnetic run in fifty ended in another state."}, "notes": ["The moments are spins alone, and a site's is that within a sphere whose radius is about 0.4 of its atom's shortest bond.", "A label such as Co1 counts that element's sites, in the structure's order.", "The values with spin–orbit coupling rest on a further run, with no atom moved and the spins started along c. All the others leave it out.", "r²SCAN puts the magnetic metals Cr, Fe and Co too low in energy beside many of their compounds, so one that has been made can seem unstable, most of all where that element is among its competing phases. r²SCAN puts grey tin, the reference for Sn, about 0.1 eV per atom too far below white tin, the metal (against the real difference in Mehl et al., arXiv:2010.07168). So a metal's formation energy can be about 0.1 eV too high for each Sn atom, as our fit to measured intermetallics also finds, with a wide scatter. That changes its energy above the hull only where elemental Sn is a competing phase.", "Plain r²SCAN's moments in the antiferromagnetic metals that we tested were about right where the measured ones are large, but 1 to 2 μB too high where those are about 2 μB or less. Plain r²SCAN also gives moments, small or large, to many metals that have no magnetic order."], "caution": "Some of these results are doubtful; see the notes after them.", "values": {"magnetic_order": "antiferromagnetic", "kind_of_order_is_decided_in_this_method": true, "net_moment_μB_per_formula_unit": 0.0, "site_moments_μB": {"Co1": [1.57, -1.57], "Co2": [1.17, -1.17]}, "with_spin_orbit": {"sizes_of_spin_moments_μB": {"Co": {"from": 1.16, "to": 1.57}}}, "without_it_on_the_same_k_points": {"sizes_of_spin_moments_μB": {"Co": {"from": 1.16, "to": 1.57}}}, "list_of_orders": [{"order": "the ground state's order (spins opposed in none of the Co1–Co2 pairs at 2.49 Å, none of the Co1–Co1 pairs at 2.59 Å, half of the Co1–Co2 pairs at 2.83 Å and all of the Co2–Co2 pairs at 3.94 Å)", "energy_meV_per_magnetic_atom": -26}, {"order": "spins opposed in none of the Co1–Co2 pairs at 2.49 Å, none of the Co1–Co1 pairs at 2.59 Å, half of the Co1–Co2 pairs at 2.83 Å and none of the Co2–Co2 pairs at 3.94 Å", "energy_meV_per_magnetic_atom": -8.3}, {"order": "parallel spins", "energy_meV_per_magnetic_atom": 0}, {"order": "spins opposed in all of the Co1–Co2 pairs at 2.49 Å, none of the Co1–Co1 pairs at 2.59 Å, none of the Co1–Co2 pairs at 2.83 Å and none of the Co2–Co2 pairs at 3.94 Å (0.5 to 1.6 μB on Co)", "energy_meV_per_magnetic_atom": 52}]}, "measured": ["Measured on Co2Sn (P63/mmc): saturation moment per atom 0.2667 μB (polycrystal, 10 K, magnetometry)."], "structure": {"cell": {"a": 5.177, "b": 4.166, "c": 7.699}, "sites": [["Co", "4c", 0.0502, 0.25, 0.2437], ["Co", "4c", 0.1717, 0.25, 0.5571], ["Sn", "4c", 0.1851, 0.25, 0.8949]], "relaxed_in": "r²SCAN", "starting_structure": "a calculated one from the Alexandria database"}, "ground_state": {"method": "r²SCAN", "program": "dft", "energy_above_hull_meV_per_atom": 236}, "notes_on_the_results": {"notes": ["By their coarse meshes of k-points, the list's energies can be several meV off.", "Spins are parallel out to 2.59 Å, and opposed in half of the Co1–Co2 pairs at 2.83 Å and in half of the Co2–Co2 pairs at 2.88 Å. The spins form (011) layers 1.1 to 1.4 Å apart, three up and three down.", "This is the lowest state found from 26 collinear starts. The list's distances and energies, per Co, are from rougher runs with fewer k-points, on one structure close to the final one. With the two compared states relaxed and with the full k-points, this state lies 7.4 meV per Co below parallel spins. The list leaves out further states, from +23 up.", "In its magnetic order, a distortion strains the crystal by up to 0.8% and shifts atoms by up to 0.03 Å, which is averaged out in the structure that is given."]}}